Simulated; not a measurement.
{"formula": "V2O5", "space_group": "Pnma", "property": "point defect", "of": {"defect": "Ti on V's site", "site": ["V", "4c", 0.0703, 0.25, 0.1064]}, "method": {"name": "HSE06 supercell at one k-point, with the atoms held where r²SCAN+rVV10 left them after a search in PBEsol, and corrected for its size", "program": "VASP 6.6.1, with our DFT code for the band gap and the permittivities, and pydefect 0.10.1 for the correction", "known_error": "Only two deep acceptors' levels were checked, which were 0.06 and 0.13 eV deeper than measured."}, "notes": ["Charges from +3 to −1 were calculated, in a supercell of 84 atoms whose images lie 9.8 Å apart. There, at one mean-value k-point, away from Γ, VASP relaxed 19 defect structures with PBEsol, and then, with r²SCAN+rVV10, the best at each charge that the defect held. A relaxation stops, often at its first step in the second functional, once it is predicted to gain under 4 meV more in the first or 8 meV in the second, and that gain is counted. One that runs out of steps may have up to 50 meV left. The size correction (after Kumagai and Oba) uses a static permittivity of 7 to 21 by axis. Of two sites it is on the one that is lowest at a charge of −1, by 0.21 eV in PBEsol. Its other charges were started only there, and on another site its levels may differ.", "Where Ti has a partly filled d or f shell, its levels are less sure, since its structures and spins are r²SCAN's, and a hybrid too can misplace such a shell.", "This Ti has no valence electron left to give once the defect's charge is −1, so at +3 the further holes are on the host's atoms, some of which may have formed a new bond. Only the nearest neighbours are listed, so longer bonds may be left out.", "In such a compound of V, HSE06's gap may be too wide as well as too narrow, and the levels' depths err with it.", "The remaining notes are on the crystal's structure and ground state.", "In our tests on thirteen oxides of pentavalent V, the gap in r²SCAN was from 13% narrower than the measured one to 30% wider, and more often wider."], "caution": "Some of these results are doubtful; see the notes after them.", "values": {"host_band_gap_eV": 3.56, "stable_charges": null, "transition_levels": [{"charges": "+3/+2", "above_valence_band_eV": 0.96, "below_conduction_band_eV": 2.6}, {"charges": "+2/-1", "above_valence_band_eV": null, "below_conduction_band_eV": null}]}, "structure": {"cell": {"a": 9.897, "b": 3.555, "c": 9.849}, "sites": [["V", "4c", 0.0703, 0.25, 0.1064], ["V", "4c", 0.374, 0.25, 0.0168], ["O", "4c", 0.0711, 0.25, 0.5372], ["O", "4c", 0.2441, 0.25, 0.1437], ["O", "4c", 0.2882, 0.25, 0.8826], ["O", "4c", 0.4359, 0.25, 0.544], ["O", "4c", 0.4955, 0.25, 0.2523]], "relaxed_in": "r²SCAN+rVV10", "starting_structure": "a calculated one from the Materials Project"}, "ground_state": {"method": "r²SCAN+rVV10", "program": "our DFT code", "energy_above_hull_meV_per_atom": 26, "magnetic_order": "none"}, "notes_on_the_results": {"notes": ["VASP then ran HSE06 on five of the defect's structures and on the perfect cell, with the atoms held. Those are the states that were stable in r²SCAN or might become so, and the hybrid hasn't tested any other charge. The valence-band top is the perfect cell's highest level, moved by r²SCAN's step from its k-point to the true top, and the gap of 3.6 eV is HSE06's by our DFT code.", "The study in r²SCAN has these doubts. The closed shell at a charge of +1 came out unstable beside a stable open one, from whose structure it wasn't started. So a lower form or spin of it may have been missed, and its energy and levels aren't settled. That charge may be the lowest in mid-gap, so the energy there isn't settled. The hybrid ran only on its structures, so a level beside a charge of +1 isn't settled here either.", "As the Fermi level rises through the gap, the defect's charge seems to go from +3 to +2, then −1. (+3/+2) lies 0.96 eV above the valence-band top and 2.60 eV below the conduction-band bottom. (+2/−1) isn't settled, and came out 1.76 eV above the valence-band top and 1.80 eV below the conduction-band bottom. It takes more than one electron at once (negative U), and there the charge +1 lies 0.49 eV higher and 0 lies 0.40 eV higher.", "Counting from the valence-band top, the study from r²SCAN+rVV10's energies, in the same gap, has (+3/+2) at 1.02 eV; (+2/−1) at 1.68 eV. Not all of that study's levels are settled.", "At a charge of −1, it has 4 O at 1.67 to 1.96 Å, where V had 4 O at 1.58 to 1.88 Å. At a charge of +2, with one unpaired electron and 90% of the atoms' spin on two O, it has 6 O at 1.87 to 1.99 Å, where V had 5 O at 1.58 to 1.99 Å, and lies 0.3 Å off the site, and 2 O atoms have moved 1.6 to 1.9 Å off their sites. At a charge of +3, it has 6 O at 1.88 to 2.20 Å, where V had 5 O at 1.58 to 1.99 Å, and 2 O atoms have moved 1.7 to 1.9 Å off their sites.", "At a charge of +3, HSE06 leaves a force of 1.7 eV/Å, net of any in the perfect cell, on an atom, so that state might gain up to some tenths of an eV by relaxing.", "The remaining notes are on the crystal's structure and ground state.", "The crystal lies 26 meV per atom above another structure of this formula, one from our own calculations in space group P4/n."]}, "run_times": {"this_property": ["Our DFT code, r²SCAN single point (28 atoms, 32 k-points): 16 s on 4 vCPUs (AMD EPYC).", "Our DFT code, r²SCAN single point (28 atoms, 108 k-points): 9 s on 16 vCPUs (AMD EPYC).", "Our DFT code, r²SCAN single point with band energies, 3 runs (28 atoms, 32 k-points): from 8 s (bands at 30 k-points) to 13 s (bands at 67 k-points) on 16 vCPUs (AMD EPYC), summing to 29 s.", "Our DFT code, r²SCAN single point with band energies (28 atoms, 72 k-points, bands at 4 k-points): 19 s on 4 vCPUs (AMD EPYC).", "Our DFT code, HSE06 single point with band energies (28 atoms, 32 k-points, bands at 2 k-points): 3.0 min on 16 vCPUs (AMD EPYC).", "Our DFT code, r²SCAN DFPT Γ-point phonons, permittivity and Born charges with their ground state (28 atoms, 40 k-points, further k-points of its own for the field's response): 83 s on 16 vCPUs (AMD EPYC).", "pydefect, finite-size charge corrections, 24 runs: 2 to 3 s each on 4 vCPUs, summing to 60 s.", "Its runs, timed or not, include those on the perfect crystal, and the semilocal search for the defect's structures."]}}